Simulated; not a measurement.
{"formula": "Ba8Rh2Au3", "space_group": "C2/m", "property": "vacancy", "of": {"defect": "Au vacancy", "site": ["Au", "2a", 0, 0, 0], "charge": 0}, "method": {"name": "r²SCAN supercell, relaxed in a fixed cell", "program": "dft", "known_error": "In 25 pure metals the vacancy's energy was 0.3 eV from the measured one on average and up to 1.1 eV off; no alloy or metallic compound was checked, and of magnetic compounds only two oxides, whose O vacancies were 0.3 and 0.9 eV too high."}, "notes": ["It is in a ferromagnetic supercell of 52 atoms that repeats every 12.1 Å.", "In the compound the chemical potential of Au is at most its element's, and wherever it is lower, the vacancy costs less by as much.", "An element's sites are numbered in the order in which the structure lists them.", "The values leave out spin–orbit coupling."], "caution": "The crystal's structure or ground state is in some doubt; see the notes after the results.", "values": {"formation_energy_with_its_atom_put_in_its_element_eV": 1.04, "the_same_with_no_atom_moved_eV": 1.12, "element_as": "fcc Au (space group Fm-3m)", "change_of_net_moment_muB": 0.2}, "structure": {"cell": {"a": 16.061, "b": 9.229, "c": 7.892, "beta": 108.74}, "sites": [["Ba", "4i", 0.127, 0, 0.7372], ["Ba", "4i", 0.366, 0, 0.2773], ["Ba", "8j", 0.1367, 0.2433, 0.271], ["Rh", "4i", 0.2523, 0, 0.5005], ["Au", "2a", 0, 0, 0], ["Au", "4h", 0, 0.2505, 0.5]], "relaxed_in": "r²SCAN", "starting_structure": "a calculated one from the Alexandria database"}, "ground_state": {"method": "r²SCAN", "program": "dft", "energy_above_hull_meV_per_atom": 29, "magnetic_order": "ferromagnetic", "kind_of_order_is_decided_in_this_method": false}, "notes_on_the_results": {"notes": ["Of the sites that DFT relaxed, the cheapest is Au1.", "Relaxing moves the nearest atoms: 6 Ba by 0.09 Å outwards on average.", "A learned potential (PET-OMat) gave DFT its first guesses, and found no other low minimum by pushing the atoms around this vacancy. Also relaxed: Au2, 0.16 eV higher (its largest move is Rh's 0.11 Å). That comparison is only on the relaxation's coarser k-points.", "The remaining notes are on the crystal's structure and ground state.", "The magnetic order is undecided, since no order with opposed spins was tried. DFT often gives a metal weak moments that the real one lacks, so this one's may not be real."]}, "run_times": {"this_property": ["The learned potential PET-OMat, relaxations of a supercell with a vacancy (51 atoms, 2 defect positions): 36 s on 16 vCPUs (AMD EPYC).", "r²SCAN relaxation in a fixed cell, 3 runs (8 k-points, spin-polarised, 4 steps): from 1.8 min (51 atoms) to 2.5 min (52 atoms) on 16 vCPUs, summing to 6.7 min.", "r²SCAN single point, 5 runs (spin-polarised): from 84 s (13 atoms, 300 k-points) to 20 min (51 atoms, 75 k-points) on 16 vCPUs, summing to 41 min.", "r²SCAN single point (13 atoms, 32 k-points, spin-polarised): 2.3 min on 4 vCPUs (Intel Xeon).", "Together these used 13 vCPU-hours.", "Its runs, timed or not, include those on the perfect crystal, but not any shared ones behind its element's energy."]}}